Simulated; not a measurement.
{"formula": "Cs2Zn3S4", "space_group": "Ibam", "property": "Seebeck coefficient against doping and temperature", "of": {"carriers": "electrons"}, "method": {"name": "Boltzmann equation at a constant relaxation time, on HSE06's bands with spin–orbit coupling, as our own script fitted them to its levels and r²SCAN's", "program": "The DFT code and BoltzTraP2 26.3.1", "known_error": "In our only tests with gaps over 1 eV in r²SCAN, on three oxides and TiCoSb, whose gaps reach 2.2 eV, it fell short of all 14 measured coefficients, typically by a third. Our checks add no k-points between the lines that a note describes, so a value can occasionally be off by several times what they show, above all where many bands cross near an edge, as in a supercell."}, "notes": ["Each mass is that of one parabolic band with as many electrons and the same conductivity or Seebeck coefficient.", "The values without an axis are for grains of all orientations side by side.", "While one sign of carrier conducts, the coefficient depends on how the relaxation time changes with energy, and not on its length. The second set of values has scattering in proportion to the density of states, which in doped crystals missed measurements by more, nearly always falling short, and sometimes had the wrong sign.", "Doping only moves the Fermi level in the static crystal's bands, which is crude at 10²¹ per cm³. Phonon drag and polarons are left out, and whether the crystal can be so doped or so heated isn't calculated.", "The remaining notes are on the crystal's structure and ground state.", "The gap in r²SCAN+rVV10 is typically 20 to 30% too narrow, by our tests."], "values": {"net_doping_per_cm3": [1e+18, 1e+19, 1e+20, 1e+21], "seebeck_coefficient_microvolt_per_K": {"300 K": [-338, -167, -71, null], "600 K": [-469, -280, -134, null], "900 K": [-550, -356, -187, -75]}, "seebeck_coefficient_with_scattering_by_density_of_states_microvolt_per_K": {"300 K": [-271, -94, null, null], "600 K": [-368, -180, -59, null], "900 K": [-439, -247, -93, 0]}, "seebeck_coefficient_by_axis_microvolt_per_K": {"a": {"300 K": [-342, -170, -70, null], "600 K": [-470, -281, -132, null], "900 K": [-550, -356, -186, -83]}, "b": {"300 K": [-336, -164, -66, null], "600 K": [-464, -276, -135, null], "900 K": [-553, -359, -196, -89]}, "c": {"300 K": [-337, -167, -76, null], "600 K": [-472, -284, -136, null], "900 K": [-547, -352, -178, -39]}}, "conductivity_over_relaxation_time_1e18_per_ohm_m_s": {"300 K": [0.1, 0.99, 8.1, null], "600 K": [0.091, 0.89, 7.8, null], "900 K": [0.081, 0.8, 7.4, 53]}, "conductivity_over_relaxation_time_by_axis_1e18_per_ohm_m_s": {"a": {"300 K": [0.11, 1.1, 8.8, null], "600 K": [0.097, 0.95, 8.4, null], "900 K": [0.087, 0.86, 7.9, 59]}, "b": {"300 K": [0.1, 0.97, 7.4, null], "600 K": [0.087, 0.84, 7.2, null], "900 K": [0.077, 0.76, 7.0, 62]}, "c": {"300 K": [0.099, 0.95, 8.1, null], "600 K": [0.089, 0.87, 7.9, null], "900 K": [0.08, 0.79, 7.3, 39]}}, "fermi_level_above_the_conduction_band_bottom_eV": {"300 K": [-0.03, 0.05, 0.19, null], "600 K": [-0.13, -0.01, 0.17, null], "900 K": [-0.27, -0.08, 0.13, 0.49]}, "conductivity_mass_in_electron_masses": {"300 K": [0.28, 0.28, 0.35, null], "600 K": [0.31, 0.32, 0.36, null], "900 K": [0.35, 0.35, 0.38, 0.53]}, "seebeck_mass_in_electron_masses": {"300 K": [0.3, 0.33, 0.53, null], "600 K": [0.41, 0.43, 0.56, null], "900 K": [0.52, 0.53, 0.61, 0.86]}, "highest_power_factor_over_relaxation_time_1e10_W_per_m_K2_s": {"300 K": 4.5, "600 K": 17, "900 K": 33}, "doping_at_that_power_factor_per_cm3": {"300 K": 6e+20, "600 K": 4e+20, "900 K": 5e+20}, "seebeck_coefficient_at_that_power_factor_microvolt_per_K": {"300 K": -34, "600 K": -74, "900 K": -104}, "with_a_coefficient_of_at_least_100_microvolt_per_K": {"highest_power_factor_over_relaxation_time_1e10_W_per_m_K2_s": {"300 K": 3.8, "600 K": 16}, "doping_at_that_power_factor_per_cm3": {"300 K": 4e+19, "600 K": 2e+20}, "seebeck_coefficient_at_that_power_factor_microvolt_per_K": {"300 K": -101, "600 K": -100}}, "gap_of_these_bands_eV": 4.05}, "structure": {"cell": {"a": 5.785, "b": 11.265, "c": 13.848}, "sites": [["Cs", "8j", 0.2337, 0.3796, 0], ["Zn", "4a", 0, 0, 0.25], ["Zn", "8g", 0, 0.2743, 0.25], ["S", "16k", 0.2213, 0.1329, 0.1561]], "relaxed_in": "r²SCAN+rVV10", "starting_structure": "a calculated one from the Materials Project"}, "ground_state": {"method": "r²SCAN+rVV10", "program": "dft", "energy_above_hull_meV_per_atom": 0, "magnetic_order": "none"}, "notes_on_the_results": {"notes": ["The bands are r²SCAN's, corrected by a fit to HSE06's own levels at 48 k-points. Near the edges the fit misses a point that is left out of it by about 9 meV, on average.", "The bands have a gap of 4.05 eV, against a gap of 3.52 eV in r²SCAN with spin–orbit coupling.", "Within 0.3 eV of their bottom, the conduction bands have minima at Γ (one valley) and at the zone-boundary point k = (0, 0, 1) (one valley, 0.10 eV higher). Here k is in the reciprocal axes of the conventional cell. Valleys with a barrier of under 15 meV between them count as one. Where two bands cross, the interpolation can make the crossing look like a valley.", "The sums count the calculated bands' states within 1.2 eV of the band edges, with BoltzTraP2's limit on the Fermi function's argument (fd._FD_XMAX) set to 60. For the second set, our script finds the mean squared velocity at each energy in bins of 0.005 meV, on up to eight randomly shifted k-meshes.", "BoltzTraP2 interpolated the bands from 374 k-points that symmetry leaves distinct, and misses further points near the edges by about 1 meV. The crystal's lattice planes lie up to 8.7 Å apart, so each k-point near a band edge was put on a line of 16 across the zone, at right angles to those planes. As a check, the sums were repeated with lines of half as many, with other random shifts. That changes the given tables of Seebeck coefficients and conductivities by 5% or less, with a coefficient's size taken as at least 86 μV/K and at most 500. Any that it changes by over 5%, or doesn't give, is null, as is an axis's coefficient wherever its conductivity is. So is any mass or power factor that rests on one, or itself changes by over 10%, or whose best doping isn't settled.", "A Seebeck coefficient is also null where the Fermi level would lie over 0.5 eV beyond the gap, which wasn't calculated.", "The highest power factor is sought among the dopings of 10¹⁷ to 10²¹ per cm³ that give the coefficient the carriers' own sign, and leave the Fermi level within 0.5 eV of the gap. At 300 and 600 K its coefficient is under 100 μV/K in size, so the carriers' own conduction of heat would leave a poor thermoelectric."]}, "run_times": {"this_property": ["r²SCAN single point (18 atoms, 24 k-points): 15 s on 4 vCPUs (AMD EPYC).", "r²SCAN single point (18 atoms, 128 k-points): 10 s on 16 vCPUs (AMD EPYC).", "r²SCAN single point with band energies (18 atoms, 24 k-points, bands at 58 k-points): 13 s on 16 vCPUs (AMD EPYC).", "r²SCAN single point with band energies (18 atoms, 24 k-points, bands at 16 k-points): 24 s on 4 vCPUs (AMD EPYC).", "r²SCAN+SOC single point with band energies, 5 runs (18 atoms, 24 k-points): from 9 s (bands at 3 k-points) to 54 s (bands at 67 k-points) on 16 vCPUs (AMD EPYC), summing to 2.0 min.", "Gaussian-process model of a hybrid's correction to the bands, 4 runs: 1 to 2 s each on 4 vCPUs (AMD EPYC), summing to 6 s.", "HSE06+SOC single point with band energies, 6 runs (18 atoms, 16 k-points, light settings): from 58 s (bands at 9 k-points) to 83 s (bands at 6 k-points) on 32 vCPUs (AMD EPYC), summing to 7.0 min.", "r²SCAN+SOC single point with band energies, 4 runs (18 atoms, 24 k-points): from 59 s (bands at 81 k-points) to 4.1 min (bands at 80 k-points) on 16 vCPUs (Intel Xeon), summing to 8.7 min.", "BoltzTraP2, band interpolation and Boltzmann transport, 2 runs (18 atoms, 17 bands): 16 s (180 irreducible k-points) and 26 s (374 irreducible k-points) on 4 vCPUs (AMD EPYC).", "BoltzTraP2, band interpolation and search for valleys (18 atoms, 17 bands, 57 irreducible k-points): 4 s on 4 vCPUs (AMD EPYC).", "Together these used 6.8 vCPU-hours."]}}